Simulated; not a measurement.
{"formula": "Y3ScIn12", "space_group": "P4/mmm", "property": "electric field gradients and quadrupole couplings", "method": {"name": "r²SCAN", "program": "dft", "known_error": "In our tests on 74 crystals, 83 quadrupole couplings of various elements lay typically 10% from the measured ones, and within 25% four times in five, though small ones can be far off."}, "notes": ["The gradients are for atoms at rest. Vzz is the tensor's principal value of largest size. A coupling is the size of eQVzz/h, for the isotope's tabulated quadrupole moment Q (Stone, IAEA, INDC(NDS)-0833, 2021). A site's number counts its element's sites in the structure's order.", "Spin–orbit coupling is left out, which can move the gradients at and beside In. In our tests it moved some heavy elements' by next to nothing, and Bi's in Bi₂Se₃ by over half."], "caution": "Some of these results are doubtful; see the notes after them.", "structure": {"cell": {"a": 4.585, "c": 18.319}, "sites": [["Y", "1a", 0, 0, 0], ["Y", "2g", 0, 0, 0.2539], ["Sc", "1b", 0, 0, 0.5], ["In", "1c", 0.5, 0.5, 0], ["In", "1d", 0.5, 0.5, 0.5], ["In", "2h", 0.5, 0.5, 0.2522], ["In", "4i", 0, 0.5, 0.1267], ["In", "4i", 0, 0.5, 0.3806]], "relaxed_in": "r²SCAN", "starting_structure": "a calculated one from the Alexandria database"}, "values": {"sites": {"Y1": {"Vzz_1e21_V_per_m2": 0.31, "asymmetry": 0.0}, "Y2": {"Vzz_1e21_V_per_m2": 0.5, "asymmetry": 0.0}, "Sc": {"Vzz_1e21_V_per_m2": -0.57, "asymmetry": 0.0, "isotope": "45Sc", "quadrupole_coupling_size_MHz": 3.01, "highest_NQR_line_MHz": 0.644}, "In1": {"Vzz_1e21_V_per_m2": 12.2, "asymmetry": 0.0, "Vzz_axis": "along c", "isotope": "115In", "quadrupole_coupling_size_MHz": 228, "highest_NQR_line_MHz": 38.0}, "In2": {"Vzz_1e21_V_per_m2": 9.25, "asymmetry": 0.0, "Vzz_axis": "along c", "isotope": "115In", "quadrupole_coupling_size_MHz": 173, "highest_NQR_line_MHz": 28.8}, "In3": {"Vzz_1e21_V_per_m2": 12.1, "asymmetry": 0.0, "Vzz_axis": "along c", "isotope": "115In", "quadrupole_coupling_size_MHz": 226, "highest_NQR_line_MHz": 37.7}, "In4": {"Vzz_1e21_V_per_m2": 11.5, "asymmetry": 0.05, "Vzz_axis": "at right angles to c", "isotope": "115In", "quadrupole_coupling_size_MHz": 215, "highest_NQR_line_MHz": 35.9}, "In5": {"Vzz_1e21_V_per_m2": 11.4, "asymmetry": 0.02, "Vzz_axis": "at right angles to c", "isotope": "115In", "quadrupole_coupling_size_MHz": 212, "highest_NQR_line_MHz": 35.3}}}, "ground_state": {"method": "r²SCAN", "program": "dft", "energy_above_hull_meV_per_atom": 1, "magnetic_order": "none"}, "notes_on_the_results": {"notes": ["By Löwdin's projections, In1's p orbital along the axis of Vzz holds 0.56 electrons, and the two across it 0.73 each on average; In3's p orbital along the axis of Vzz holds 0.56 electrons, and the two across it 0.73 each on average; In4's p orbital along the axis of Vzz holds 0.56 electrons, and the two across it 0.73 each on average. These counts move charge from anions to cations, so they compare only between sites with like neighbours, and to about 0.03 electron. In our tests an imbalance of under 0.2 electron followed the gradient poorly.", "At Y1, Y2 and Sc, a coarser mesh of k-points may change the gradient by up to a quarter, or by 0.04 × 10²¹ V/m² where it is small."]}, "run_times": {"this_property": ["r²SCAN single point with electric field gradients (16 atoms, 484 k-points): 12 s on 16 vCPUs (AMD EPYC).", "r²SCAN single point with electric field gradients (16 atoms, 256 k-points): 22 s on 4 vCPUs (AMD EPYC).", "r²SCAN single point (16 atoms, 600 k-points): 24 s on 16 vCPUs (AMD EPYC).", "Together these used 11 vCPU-minutes."]}}